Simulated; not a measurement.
{"molecule": "SiMeBr2", "what": "The cross section and rate for the ionisation of dibromo(methyl)silicon by electrons, with its polarisability, in the gas", "formula": "CH3Br2Si", "ligands": {"Me": "methyl"}, "about": "Each species is calculated as one molecule in vacuum, in its lowest form found. Molecules are chosen to fill series, and some have never been made.", "series": ["The ions of MMeBr2, in the gas", "The ions of SiBr2X, in the gas", "The ions of SiMeX2, in the gas", "The ions of SiMeₙBr2, in the gas", "The ions of SiMe₃₋ₙBrₙ, in the gas", "The ions of SiMeBrₙ, in the gas"], "method": {"structure": "The lowest form found of the neutral, a doublet, from starts that the learned potential OrbMol-v2 proposed. It was relaxed in ωB97X-D3(BJ), in PySCF.", "cross_section": "The binary-encounter-Bethe (BEB) model of Kim and Rudd (Phys. Rev. A 50, 3954), a formula with no fitted constant, on the binding and kinetic energies of Hartree–Fock orbitals from PySCF 2.15.1. Those are in def2-TZVP. The level with the largest share (93%) of the orbital that ωB97X-D3(BJ)'s ion lacks is moved to ωB97M-V's vertical ionisation energy, as is any that lies above that, and the others keep Hartree–Fock's energies, which are often too deep. The rates depend strongly on those levels, so they're rougher than the peak. It's the total over all the ions that a collision gives, but leaves out excitation followed by autoionisation. Orbitals of like energies are listed together. Atoms beyond Ne have that basis uncontracted, and SBKJC core potentials, after Huo and Kim (Chem. Phys. Lett. 319, 576). Ionisation from those cores is left out.", "on_G₀W₀'s_levels": "The same sum, on ωB97X-D3(BJ)'s orbitals in that basis, with their binding energies from PySCF's G₀W₀ (density-fitted, by analytic continuation), and with no level moved. Each estimates a band of the photoelectron spectrum, without spin–orbit coupling, though beyond about 20 eV a real band often breaks up into satellites. Levels that DFT puts deeper than 40 eV only keep DFT's energies, and are marked so. A level's make-up is Löwdin's, in the free atoms' orbitals. Each spin has levels of its own, which only roughly stand for the ion's multiplets.", "dipole_and_polarisability": "ωB97M-V without its VV10 term, in PySCF, with all electrons in x2c-TZVPPall and diffuse functions. The polarisability is the electronic part alone, from the dipole in small static fields."}, "checks_against_measurements": ["On 13 measured peak cross sections of main-group molecules (etchants, CO2 and halides of Si, Ga, Ge and Sn), BEB on Hartree–Fock's levels is off by a mean of 1.54 Å² (20.6%), and it misses the limits that were set beforehand (20% in values, 50% in their differences, and 85% of those with the right sign). Its mean signed error is -9.8%, and its largest is 3.71 Å². Its differences between related molecules are 38% off, and 10 of the 11 that are clearly not zero have the right sign. On those 13, BEB on G₀W₀'s levels is off by 22.7%, and misses the limits too. On 7 more (alcohols, oxides of nitrogen and C2H2), which are too few to judge, the two are off by 12.5% and 20.6%, or 16.1% and 19.5% with a rough value for SiMe4.", "The rates, and the cross sections away from the peak, aren't checked.", "On 240 measured photoelectron bands up to 20 eV, of 50 small closed-shell molecules with no metal (matched in order), G₀W₀ is off by a mean of 0.24 eV (1.6%) and at most 1.0 eV, which passes the limit of 3% that was set beforehand. On 58 measured first bands of closed shells, many with heavy atoms, G₀W₀ is off by a mean of 0.15 eV (1.3%) and at most 0.5 eV, which passes the limit of 3% that was set beforehand. Radicals' aren't checked.", "On 16 measured polarisabilities (of hydrides, halides, three metallocenes and OsO4), ωB97M-V is off by a mean of 0.31 Å³ (3.6%), which passes the limit of 6% that was set beforehand, as do its trends. It had no case like this one, so this counts as unchecked."], "vertical_ionisation_energy_eV": {"ωB97M-V": 8.16, "PBE0-D3(BJ)": 8.27, "r²SCAN-D4": 8.26, "B2GP-PLYP-D3(BJ)": 8.2, "CCSD(T)": 8.23}, "Hartree–Fock_orbitals_[binding_eV,kinetic_eV,electrons]": [[9.3, 18.7, 1, "moved to the ionisation energy"], [11.2, 19.0, 2], [11.5, 18.0, 1], [11.6, 20.3, 2], [11.7, 18.2, 1], [12.1, 16.7, 1], [12.8, 16.2, 1], [13.4, 19.5, 2], [13.6, 19.1, 1], [13.8, 21.1, 1], [16.0, 24.6, 4], [17.3, 16.3, 1], [18.4, 15.1, 1], [26.4, 31.4, 2], [28.1, 13.4, 2], [28.8, 12.3, 2], [305.7, 435.9, 2]], "BEB_cross_section_Å²": {"10 eV": 0.275, "12 eV": 0.74, "15 eV": 2.68, "20 eV": 6.13, "30 eV": 10.5, "50 eV": 13.5, "70 eV": 13.7, "100 eV": 12.9, "200 eV": 9.69, "500 eV": 5.44, "1000 eV": 3.23}, "its_peak": {"eV": 63, "Å²": 13.8}, "BEB_rate_coefficient_for_Maxwellian_electrons_m³_per_s": {"kT = 2 eV": {"value": 5e-16, "with_the_methods'_highest_and_lowest_ionisation_energies": [4.8e-16, 5e-16]}, "kT = 3 eV": {"value": 3.7e-15, "with_the_methods'_highest_and_lowest_ionisation_energies": [3.6e-15, 3.7e-15]}, "kT = 5 eV": {"value": 2.2e-14, "with_the_methods'_highest_and_lowest_ionisation_energies": [2.2e-14, 2.2e-14]}, "kT = 10 eV": {"value": 1.1e-13, "with_the_methods'_highest_and_lowest_ionisation_energies": [1.1e-13, 1.1e-13]}}, "on_G₀W₀'s_levels": {"G₀W₀_levels_[binding_eV,kinetic_eV,electrons,make-up]": [[8.5, 18.8, 1, "40% Si 3p, 32% Br 4p"], [10.7, 19.2, 2, "99% Br 4p"], [11.0, 18.3, 2, "99% Br 4p"], [11.1, 20.9, 2, "82% Br 4p"], [11.6, 16.8, 1, "86% Br 4p"], [12.0, 16.6, 1, "76% Br 4p"], [12.8, 19.8, 3, "63% Br 4p"], [13.0, 21.0, 1, "39% Br 4p, 33% C 2p"], [15.1, 24.6, 4, "56% C 2p, 32% H 1s"], [16.2, 16.2, 1, "36% Br 4p, 29% Si 3s"], [16.8, 15.5, 1, "35% Si 3s, 31% Br 4p"], [23.2, 32.1, 2, "49% C 2s, 34% H 1s"], [24.1, 13.7, 2, "87% Br 4s"], [24.7, 12.3, 2, "78% Br 4s"], [279.8, 435.5, 2, "99% C 1s", "DFT's"]], "BEB_cross_section_Å²": {"10 eV": 0.193, "12 eV": 0.907, "15 eV": 3.19, "20 eV": 7.06, "30 eV": 11.8, "50 eV": 14.9, "70 eV": 15.1, "100 eV": 14.0, "200 eV": 10.5, "500 eV": 5.84, "1000 eV": 3.47}, "its_peak": {"eV": 61, "Å²": 15.2}, "BEB_rate_coefficient_for_Maxwellian_electrons_m³_per_s": {"kT = 2 eV": 5.5e-16, "kT = 3 eV": 4.2e-15, "kT = 5 eV": 2.5e-14, "kT = 10 eV": 1.2e-13}, "agreement": "Its first level, at 8.54 eV, is 5% above ωB97M-V's vertical ionisation energy without its spin–orbit shift. Its peak is 10% above that on Hartree–Fock's levels, and its rate at kT = 3 eV is 14% above theirs."}, "in_ωB97M-V": {"dipole_moment_D": 1.95, "mean_polarisability_Å³": 12.8}, "atoms_in_ωB97X-D3(BJ)_Å": "Si 0.000 0.000 0.000; C -1.053 0.632 1.405; H -1.536 -0.202 1.917; H -1.816 1.314 1.025; H -0.417 1.167 2.115; Br 0.983 1.719 -0.994; Br 1.557 -1.351 0.813", "run_times": ["ωB97X-D3(BJ) relaxations of a neutral species, with its vibrations, and its single points in four functionals and with spin–orbit coupling, and its ions at that structure, its Hartree–Fock orbitals and its dipole in small fields, in PySCF (7 atoms): 790 s on 4 vCPUs (AMD EPYC).", "ωB97X-D3(BJ) single points of a neutral and its cation, with the neutral's Hartree–Fock orbitals and G0W0 levels, in PySCF (7 atoms): 67 s on 4 vCPUs (AMD EPYC)."]}